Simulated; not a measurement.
{"formula": "Ag6GeO4(SO4)", "space_group": "I4_1/amd", "property": "surface energy and work function", "of": {"face": "(1 1 2)", "termination": "Ag, with O at 0.64 Å beneath it as cut"}, "method": {"name": "r²SCAN on a slab", "program": "dft", "known_error": "In our r²SCAN tests, work functions were 0.2 eV too low on average and up to 0.7 (37 faces of 16 crystals), and five elements' mean surface energies within 21% of measurement; compounds' are untested."}, "notes": ["The surface stress is rough: in our test on one face of a metal, it went from 0.8 to 1.9 N/m with the mesh and the thickness.", "The cut breaks 15.6 Ag–O (2.17 to 2.56 Å) and 5.8 Ag–Ag (2.93 to 3.01 Å) bonds per nm², for the two new faces together.", "The slab is bare and stoichiometric. A learned potential (PET-OMat) chose its cut and starting positions, from which r²SCAN relaxed it. A reconstruction may have been missed, and no other thickness was tried.", "The remaining notes are on the crystal's structure and ground state.", "r²SCAN puts Cu's and Ag's filled d levels too high, so such a compound's gap is typically 0.8 to 1.5 eV too narrow, and can close."], "caution": "Some of these results are doubtful; see the notes after them.", "values": {"surface_energy_J_per_m2": 0.54, "work_function_eV": null, "tensile_surface_stress_averaged_over_directions_N_per_m": -0.5, "outer_atoms_move_out_from_slab_middle_A": {"Ag": -0.49}}, "structure": {"origin_choice": 2, "cell": {"a": 6.981, "c": 18.301}, "sites": [["Ag", "8e", 0, 0.25, 0.1077], ["Ag", "16f", 0.2098, 0, 0], ["Ge", "4a", 0, 0.75, 0.125], ["S", "4b", 0, 0.25, 0.375], ["O", "16h", 0, 0.0412, 0.8209], ["O", "16h", 0, 0.0758, 0.4217]], "relaxed_in": "r²SCAN", "starting_structure": "a measured one from the Crystallography Open Database", "slab": {"atoms": 96, "thickness_A": 13.0, "surface_cell": {"a": 9.87, "b": 10.4, "gamma": 90.0}}}, "ground_state": {"method": "r²SCAN", "program": "dft", "energy_above_hull_meV_per_atom": 0, "magnetic_order": "none"}, "notes_on_the_results": {"notes": ["The crystal has next to no gap, but the slab has one of 0.30 eV, and its Fermi level is taken at the middle of that. So its levels are unreliable, and aren't given as values."]}, "run_times": {"this_property": ["The learned potential PET-OMat, first guess at the structure, which DFT may not use (32 atoms): 13 s on 4 vCPUs (AMD EPYC).", "The learned potential PET-OMat, screening and relaxations of candidate slabs, 4 runs: from 1.7 min (at most 112 atoms, 1 face) to 15 min (at most 175 atoms, 6 faces) on 16 vCPUs, summing to 26 min.", "r²SCAN relaxation in a fixed cell, 5 runs (cell with vacuum): from 97 s (64 atoms, 36 k-points, 5 steps) to 3.5 min (64 atoms, 36 k-points, 8 steps) on 16 vCPUs (AMD EPYC), summing to 14 min.", "r²SCAN single point, 9 runs: from 33 s (32 atoms, 8×8×8 k-mesh) to 3.2 min (64 atoms, 64 k-points, cell with vacuum) on 16 vCPUs (AMD EPYC), summing to 17 min.", "r²SCAN single point with band energies, 4 runs (cell with vacuum): from 2.5 min (64 atoms, 48 k-points, bands at 17 k-points) to 3.8 min (64 atoms, 64 k-points, bands at 15 k-points) on 16 vCPUs (AMD EPYC), summing to 12 min.", "Together these used 19 vCPU-hours.", "These runs were for 5 cuts of its faces together."]}}